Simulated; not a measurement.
{"formula": "TlPrIn2I6", "space_group": "R3", "property": "effective masses", "method": {"name": "r²SCAN+rVV10 without spin–orbit coupling or phonons, as the bare bands' conductivity masses, averaged over each edge's carriers at 300 K", "program": "Our DFT code and BoltzTraP2 26.3.1", "known_error": "We have no test with 4f electrons in the core, and in our tests against HSE06 with spin–orbit coupling, r²SCAN's mean masses were 8% off for the electrons of 12 semiconductors and 13% off for the holes of nine, which were mostly too light."}, "notes": ["A carrier's mass is the harmonic mean over directions.", "The distance to the next band is the least at one k-point, among the states within 0.1 eV of the edge.", "Spin–orbit coupling on its heavy atoms can change the masses markedly.", "Real 4f levels, which are left out, can lie within the gap, and then take the place of a band edge.", "Coordinates of k are in the reciprocal axes of the conventional cell.", "The remaining notes are on the crystal's structure and ground state.", "Pr is calculated as trivalent, with its 4f electrons held in the core, so their moment and levels are left out. Its PAW file is pslibrary's, regenerated with an added f projector that was set by agreement with VASP.", "The gap in r²SCAN+rVV10 is usually too narrow, but the 4f levels that are left out, above all Pr's and Tb's, can really lie inside a wide gap, and make the real one narrower still.", "With spin–orbit coupling a gap in r²SCAN+rVV10 is usually too narrow, so it needn't be nearer the real one than the gap without.", "The ground state's values with spin–orbit coupling are our DFT code's without it, plus the changes that VASP finds in r²SCAN, since our DFT code can't add it with our PAW files that hold 4f electrons in the core."], "caution": "The crystal's structure or ground state is in some doubt; see the notes after the results.", "structure": {"cell": {"a": 8.651, "c": 21.143}, "sites": [["Tl", "3a", 0, 0, 0], ["Pr", "3a", 0, 0, 0.4842], ["In", "3a", 0, 0, 0.2764], ["In", "3a", 0, 0, 0.7952], ["I", "9b", 0.0049, 0.3892, 0.2291], ["I", "9b", 0.0448, 0.6557, 0.0563]], "relaxed_in": "r²SCAN+rVV10", "starting_structure": "a calculated one from the Alexandria database"}, "values": {"electron_mass_mₑ": 2.2, "electron_masses_by_direction_mₑ": {"in the ab plane": 2.7, "along c": 1.7}, "electron_density_of_states_mass_mₑ": 4.6, "effective_density_of_conduction_states_at_300_K_per_cm3": 2.5e+20, "conduction_bottom_at": "zone-boundary point k = (0.5, 0, 0.5)", "distance_to_the_next_conduction_band_eV": 0.05, "hole_mass_mₑ": 1.2, "hole_masses_by_direction_mₑ": {"in the ab plane": 0.96, "along c": 3.1}, "hole_density_of_states_mass_mₑ": 1.3, "effective_density_of_valence_states_at_300_K_per_cm3": 3.9e+19, "valence_top_at": "Γ", "distance_to_the_next_valence_band_eV": 0.35}, "ground_state": {"method": "r²SCAN+rVV10", "program": "our DFT code", "energy_above_hull_meV_per_atom": 84, "magnetic_order_without_4f_moments": "none"}, "notes_on_the_results": {"notes": ["The remaining notes are on the crystal's structure and ground state.", "The crystal's relaxation moved far from the starting structure.", "The ground state's band edges weren't searched for again with spin–orbit coupling, so its gap with that may be too wide."]}, "run_times": {"this_property": ["Our DFT code, r²SCAN+rVV10 single point with band energies, 2 runs (10 atoms, 3×3×3 k-mesh): 7 s (bands at 1 k-point) and 13 s (bands at 23 k-points) on 4 vCPUs (AMD EPYC).", "Our DFT code, r²SCAN+rVV10 single point with band energies, 4 runs (10 atoms, 3×3×3 k-mesh): from 12 s (bands at 189 k-points) to 26 s (bands at 320 k-points) on 16 vCPUs (AMD EPYC), summing to 78 s.", "BoltzTraP2, band interpolation and Boltzmann transport (10 atoms, 5 bands, 433 irreducible k-points): 3 s on 4 vCPUs (AMD EPYC).", "Together these used 22 vCPU-minutes."]}}